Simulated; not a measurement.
{"formula": "MoN", "space_group": "P6_3/mmc", "property": "surface energy and work function", "of": {"face": "(1 0 -1 1)", "terminations": ["Mo, with N at 0.94 Å beneath it as cut", "N, with Mo at 0.19 Å beneath it as cut"]}, "method": {"name": "r²SCAN on a slab", "program": "dft", "known_error": "In our r²SCAN tests, work functions were 0.2 eV too low on average and up to 0.7 (37 faces of 16 crystals), and five elements' mean surface energies within 21% of measurement; compounds' are untested."}, "notes": ["The surface stress is rough: in our test on one face of a metal, it went from 0.8 to 1.9 N/m with the mesh and the thickness.", "The cut breaks 28.4 Mo–Mo (2.84 to 2.85 Å) and 28.4 Mo–N (2.17 Å) bonds per nm², for the two new faces together.", "The slab's two sides differ, so its energy and stress are their means, and any pair of numbers is in the order of the terminations.", "The slab is bare and stoichiometric. A learned potential (PET-OMat) chose its cut and starting positions, from which r²SCAN relaxed it, with its middle held. A reconstruction may have been missed, and no other thickness was tried.", "The remaining notes are on the crystal's structure and ground state.", "A measured crystal that otherwise matches it is reported with a distortion to a lower symmetry, which the calculated one lacks."], "caution": "The crystal's structure or ground state is in some doubt; see the notes after the results.", "values": {"mean_surface_energy_J_per_m2": 2.3, "work_function_eV": [3.94, 4.17], "mean_tensile_surface_stress_averaged_over_directions_N_per_m": 2.4, "outer_atoms_move_out_from_slab_middle_A": [{"Mo": -0.15}, {"N": -0.13}]}, "measured": ["Measured on MoN (phase not stated): work function 5.33 eV (capacitor top electrode material)."], "structure": {"cell": {"a": 2.847, "c": 5.673}, "sites": [["Mo", "2a", 0, 0, 0], ["N", "2c", "1/3", "2/3", 0.25]], "relaxed_in": "r²SCAN", "starting_structure": "a calculated one from the Materials Project", "slab": {"atoms": 28, "thickness_A": 15.8, "surface_cell": {"a": 2.85, "b": 6.35, "gamma": 77.0}}}, "ground_state": {"method": "r²SCAN", "program": "dft", "energy_above_hull_meV_per_atom": 60, "magnetic_order": "none"}, "notes_on_the_results": {"notes": ["Another cut of this face gives 2.27 J/m².", "The remaining notes are on the crystal's structure and ground state.", "Another structure of this formula, a measured one (COD 1532798) in space group P6_3mc, lies 27 meV per atom below the crystal."]}, "run_times": {"this_property": ["The learned potential PET-OMat, screening and relaxations of candidate slabs, 3 runs (at most 112 atoms): from 23 s (1 face) to 2.0 min (13 faces) on 16 vCPUs (Intel Xeon), summing to 3.2 min.", "r²SCAN relaxation in a fixed cell, 5 runs (cell with vacuum): from 23 s (12 atoms, 169 k-points, 5 steps) to 8.0 min (28 atoms, 78 k-points, 16 steps) on 16 vCPUs, summing to 19 min.", "r²SCAN single point, 5 runs: from 18 s (8 atoms, 2,508 k-points) to 70 s (56 atoms, 95 k-points, cell with vacuum) on 16 vCPUs, summing to 3.3 min.", "r²SCAN single point, 5 runs: from 5 s (4 atoms, 4,332 k-points) to 89 s (8 atoms, 2,755 k-points) on 4 vCPUs (Intel Xeon), summing to 3.1 min.", "Together these used 6.9 vCPU-hours.", "These runs were for 5 cuts of its faces together."]}}